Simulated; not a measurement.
{"formula": "Zn2CrV3O8", "space_group": "R-3", "property": "effective masses", "method": {"name": "r²SCAN+U without spin–orbit coupling or phonons, as the bare bands' conductivity masses, averaged over each edge's carriers at 300 K", "program": "The DFT code and BoltzTraP2 26.3.1"}, "notes": ["A carrier's mass is the harmonic mean over directions.", "The distance to the next band is the least at one k-point, among the states within 0.1 eV of the edge.", "A density-of-states mass is that of one band with both spins which would hold as many carriers.", "The moments are held in their order, which a real crystal may have lost at 300 K. Another order, even of nearly the same energy, can halve or double a heavy mass.", "These masses can depend strongly on the U, and with the same U two codes differed by a quarter in one of our tests. Real carriers in such a crystal may hop as small polarons, which are left out.", "Coordinates of k are in the reciprocal axes of the conventional cell.", "The remaining notes are on the crystal's structure and ground state.", "In our tests on oxides, the gap in r²SCAN with a U missed measured ones by 0.5 eV on average, and was about as often too wide as too narrow.", "r²SCAN+U can choose the wrong magnetic order, or give one to a crystal that really has none.", "With a U, an order of the d orbitals can distort a crystal far more than it really does."], "caution": "Some of these results are doubtful; see the notes after them.", "values": {"electron_mass_mₑ": 7.9, "electron_masses_by_direction_mₑ": {"in the ab plane": 8.3, "along c": 7.2}, "electron_density_of_states_mass_mₑ": 11, "effective_density_of_conduction_states_at_300_K_per_cm3": 8.8e+20, "conduction_bottom_at": "zone-boundary point k = (0.5, 0, 0.5)", "distance_to_the_next_conduction_band_of_its_spin_eV": 0.01, "distance_to_the_conduction_bottom_of_the_other_spin_eV": 0.76, "hole_mass_mₑ": 5.8, "hole_masses_by_direction_mₑ": {"in the ab plane": 6.7, "along c": 4.5}, "hole_density_of_states_mass_mₑ": 9.5, "effective_density_of_valence_states_at_300_K_per_cm3": 7.4e+20, "valence_top_at": "near k = (0.38, −0.35, 1.27)", "distance_to_the_next_valence_band_of_its_spin_eV": 0.15, "distance_to_the_valence_top_of_the_other_spin_eV": 1.12}, "structure": {"cell": {"a": 5.936, "c": 14.521}, "sites": [["Zn", "6c", 0, 0, 0.3749], ["Cr", "3a", 0, 0, 0], ["V", "9d", 0.5, 0, 0.5], ["O", "6c", 0, 0, 0.2388], ["O", "18f", 0.0279, 0.5061, 0.7517]], "relaxed_in": "r²SCAN+U (U = 1 eV on Cr and 1 eV on V)", "starting_structure": "a guess, made by putting other elements into another crystal's structure, and relaxing or resizing it with learned potentials"}, "ground_state": {"method": "r²SCAN+U", "program": "dft", "energy_above_hull_meV_per_atom": 2, "magnetic_order": "ferrimagnetic"}, "notes_on_the_results": {"notes": ["The gap of these bands, 1.20 eV, is well under HSE06's, 2.73, but HSE06 can overstate the gaps of such compounds, so either may be the nearer.", "The remaining notes are on the crystal's structure and ground state.", "The crystal's structure is within 0.1 Å of space group R-3m.", "The crystal's relaxation began in space group R-3m with 14 atoms in the primitive cell, and didn't keep that symmetry."], "on_the_method": {"known_error": "We have no test on magnets or on bands as narrow as its electrons' and holes', whose masses depend strongly on the functional and the U, and whose real carriers often hop as small polarons."}}, "run_times": {"this_property": ["r²SCAN+U single point with band energies, 6 runs (14 atoms, 7×7×7 k-mesh, spin-polarised): from 9 s (bands at 7 k-points) to 31 s (bands at 320 k-points) on 16 vCPUs (AMD EPYC), summing to 1.9 min.", "BoltzTraP2, band interpolation and Boltzmann transport (14 atoms, 7 bands, 322 irreducible k-points): 10 s on 4 vCPUs (Intel Xeon).", "Together these used 32 vCPU-minutes."]}}